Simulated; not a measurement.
{"formula": "ScWFe4", "space_group": "F-43m", "property": "plasma frequency and Fermi velocity", "method": {"name": "r²SCAN", "program": "The DFT code and BoltzTraP2 26.3.1", "known_error": "In our tests on 28 metals, its plasma frequencies missed the measured ones by 13% in the median and were mostly too high, most of all in the magnets Fe and FeSn, at 1.7 and 2.6 times the measured."}, "notes": ["BoltzTraP2 interpolated the bands from 104 irreducible k-points. The sums over the Fermi surface are at 300 K, without spin–orbit coupling. The plasma frequency is Drude's, unscreened. All electrons are taken to have one mean free path λ, which isn't calculated. Correlations that make electrons heavier are left out.", "These are the figures of the magnetic order that is given, and can change much with that order.", "The remaining notes are on the crystal's structure and ground state.", "r²SCAN puts the magnetic metals Cr, Fe and Co too low in energy beside many of their compounds, so one that has been made can seem unstable, most of all where that element is among its competing phases.", "The magnetic orders were compared without spin–orbit coupling, which is strong on W, and can change which is lowest.", "r²SCAN can give a metal moments that are too large, or that the real one lacks, and can choose the wrong order."], "structure": {"cell": {"a": 6.873}, "sites": [["Sc", "4a", 0, 0, 0], ["W", "4c", 0.25, 0.25, 0.25], ["Fe", "16e", 0.6248, 0.6248, 0.6248]], "relaxed_in": "r²SCAN", "starting_structure": "a calculated one from the Alexandria database"}, "values": {"plasma_frequency_eV": 3.25, "rms_fermi_velocity_1e5_m_per_s": 2.68, "resistivity_times_mean_free_path_1e-16_ohm_m2": 13.3, "spin_polarisation_of_current_percent": -31}, "ground_state": {"method": "r²SCAN", "program": "dft", "energy_above_hull_meV_per_atom": 155, "magnetic_order": "ferrimagnetic"}, "notes_on_the_results": {"notes": ["The mean plasma frequency is 1.91 eV for the majority spin and 2.63 eV for the minority spin, which add in squares. In these sums the two spins have 0.46 and 0.30 states per eV and atom, with root-mean-square velocities of 2.03 and 3.45 × 10⁵ m/s. With one relaxation time, the current's spin polarisation is 31%, in favour of the minority spin."]}, "run_times": {"this_property": ["r²SCAN single point with band energies, 2 runs (6 atoms, 10×10×10 k-mesh, spin-polarised): 25 s (bands at 45 k-points) and 34 s (bands at 104 k-points) on 4 vCPUs (Intel Xeon).", "r²SCAN single point with band energies (6 atoms, 10×10×10 k-mesh, bands at 320 k-points, spin-polarised): 27 s on 16 vCPUs (Intel Xeon).", "BoltzTraP2, band interpolation and Boltzmann transport, 2 runs (6 atoms, 9 bands): 6 s (45 irreducible k-points) and 6 s (104 irreducible k-points) on 4 vCPUs (AMD EPYC).", "Together these used 12 vCPU-minutes."]}}